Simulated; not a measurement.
{"material": "amorphous SiO₂/largely crystalline HfO₂ with an oxide layer of 75% Sr and 25% Lu", "family": "dipole layers between amorphous silica and largely crystalline hafnia", "design": {"dopant": "Sr", "codopant": "Lu", "share": 25}, "added_cations_1e14_per_cm2": {"Lu": 1.81, "Sr": 5.44}, "method": "Learned potentials made this structure. NEP89 quenched the two films, and PET-MAD relaxed them, and then, with every mass set to 25 u, melted the middle of the stack at 5000 K, held it at 3200 K for 4.5 ps, cooled it to 1400 K in 9 ps and then to 100 K, and relaxed it. r²SCAN at 500 eV (PAW, Γ point, dipole correction) then relaxed it for up to 12 steps, towards 0.12 eV/Å. Atoms tagged 0 stayed where the potentials put them, and those tagged 2 moved as one body. The undoped stacks' and crystalline oxides' values were calculated beforehand in the DFT code, with the same PAW files. A threshold shift is the vacuum step of a blank, which is the same stack with a layer of HfO₂, less this stack's.", "check_against_measurements": "This method missed its check: for six elements, differences between mean shifts were 0.32 V off, where 0.25 was allowed and predicting no change gives 0.44. That supports a large change's direction, and not its size. The other quantities are unchecked. No measured shift was compared for Lu. Measured with Sr alone, in other stacks: the most negative of five caps of unknown dose (Kirsch et al., Applied Physics Letters, 2008), whose shifts were 0.25 to 0.6 V in size (Sivasubramani et al., VLSI Symposium 2007).", "limits": "There is no silicon channel, gate metal or fixed charge, and the layer was put at the interface by hand. The potentials have no explicit long-range electrostatics. PET-MAD's energies favour large dipoles more than r²SCAN's do, so it probably exaggerates differences between layers. The slab's free faces can set its gap. The melt's height is fixed by an assumed volume for each oxide, which the added thickness mostly repeats.", "note": "This is one small glass. Its step scatters from glass to glass by 0.6 to 1.2 V, depending on the layer, so only the mean of many is a prediction. A state's shares are as the DFT code divides it among the atoms, and another division would give other shares.", "zero_of_the_shifts": "The blank only adds HfO₂ to HfO₂, which should shift nothing, yet its vacuum step lies 0.26 ± 0.05 V from that of the stack with no layer, for an unknown cause. So the zero of these shifts is unsure by about that much, and those from the blank were mostly more negative than the measured ones.", "threshold_shift_of_all_cells_V": {"mean": -1.041, "standard_error": 0.085, "cells": 128, "mean_from_the_stack_with_no_layer": -0.776}, "r2SCAN": {"vacuum_step_hafnia_less_silica_eV": -0.168, "slab_gap_eV": 3.808, "highest_filled_state_shares": {"Si": 0.02, "O": 0.95, "Hf": 0.01, "Lu": 0.0, "Sr": 0.02}, "lowest_empty_state_shares": {"Si": 0.03, "O": 0.47, "Hf": 0.48, "Lu": 0.0, "Sr": 0.01}, "threshold_shift_V": -0.453, "largest_force_left_eV_per_angstrom": 0.118, "dopants": {"Lu": {"effective_coordination_number": 5.04, "oxygen_bond_angstrom": 2.222, "share_of_its_oxygens_on_Si": 0.8, "share_of_its_oxygens_on_Hf": 0.3}, "Sr": {"effective_coordination_number": 5.47, "oxygen_bond_angstrom": 2.522, "share_of_its_oxygens_on_Si": 0.86, "share_of_its_oxygens_on_Hf": 0.29}}, "Si_O_Si_bridges": 38, "oxygens_on_one_Si": 20, "O_O_bonds": 0}, "structure_from_the_learned_potentials": {"cell_angstrom": [10.5, 10.5, 29.0], "elements": "Si O O Si Si O O O O Si O O O Si O Si O Si O O O O Si O Si Si Si Si O O Si O O O Si Si Si Si O O O O Si O O O Si O O O O O O O O Si O O O O O O O O O Si O Si O Si O Si O O O Hf O O Hf O Hf Hf Hf O O Hf Hf O Hf O O O Hf O Hf O O O O O Hf Hf O O Hf O Hf O O O O O O Hf Hf O O Hf O O O O O Hf O Hf O O O Hf O Hf O O O Hf Hf O O Hf O O O O O Lu O O Sr O Sr O O O Lu Sr O Sr O Sr Sr", "tags": "01111010111010101101110001110011001101001000010100111111110111100010000121221121212121122221121111212221221111211112212212112222221221121211212111111111111111111", "positions_angstrom": [[6.169, 8.598, 8.394], [1.574, 9.814, 11.252], [10.104, 3.263, 9.48], [0.434, 8.631, 11.37], [7.286, 6.697, 11.882], [3.147, 6.063, 6.635], [3.58, 6.568, 10.782], [7.966, 6.501, 5.891], [5.379, 8.117, 9.687], [7.074, 10.422, 15.444], [10.1, 8.97, 12.656], [3.481, 0.656, 8.054], [8.151, 7.079, 13.168], [1.668, 5.991, 7.325], [5.728, 7.126, 12.059], [1.436, 3.488, 6.026], [1.683, 10.011, 16.456], [1.323, 1.138, 16.489], [7.749, 8.847, 8.585], [6.627, 5.509, 14.69], [5.157, 1.325, 10.045], [4.039, 9.14, 11.658], [9.06, 3.06, 6.371], [9.16, 4.525, 7.016], [2.323, 1.757, 8.242], [0.312, 3.777, 10.876], [8.126, 6.102, 14.507], [2.039, 6.261, 10.384], [2.502, 4.258, 5.012], [5.231, 5.897, 5.235], [8.803, 7.865, 9.329], [7.177, 5.037, 11.97], [0.892, 1.212, 8.764], [1.892, 6.64, 8.804], [4.614, 7.775, 11.053], [8.568, 4.249, 12.554], [6.396, 6.218, 6.378], [2.889, 10.206, 12.139], [6.425, 4.864, 7.316], [9.197, 1.808, 7.405], [5.926, 9.285, 15.362], [5.918, 7.503, 7.234], [6.14, 3.351, 6.739], [2.119, 2.193, 6.69], [5.834, 2.175, 7.808], [3.006, 2.694, 9.423], [3.899, 4.96, 5.662], [6.368, 1.353, 15.895], [10.445, 3.09, 5.431], [4.702, 3.563, 5.99], [2.116, 5.359, 16.191], [1.613, 4.728, 10.611], [9.638, 4.772, 11.471], [8.992, 4.734, 14.055], [4.631, 3.189, 14.784], [3.944, 2.291, 10.729], [4.68, 3.468, 11.509], [8.811, 1.09, 9.907], [7.493, 2.953, 5.856], [3.198, 1.274, 11.729], [7.947, 7.12, 10.497], [10.038, 8.661, 9.969], [3.094, 5.397, 13.759], [9.209, 6.753, 8.222], [0.376, 6.528, 6.404], [5.028, 0.92, 8.473], [0.605, 2.661, 11.971], [9.854, 1.72, 8.887], [5.696, 10.062, 7.973], [9.309, 6.097, 6.774], [1.32, 4.409, 7.385], [2.734, 6.373, 15.039], [7.287, 10.122, 22.17], [0.156, 9.042, 18.439], [2.034, 2.386, 23.935], [5.538, 3.758, 22.46], [9.066, 3.553, 20.299], [3.527, 0.538, 19.584], [3.789, 6.341, 23.563], [1.962, 8.74, 20.293], [2.037, 3.756, 22.462], [5.293, 10.176, 18.699], [9.036, 9.008, 22.463], [5.442, 1.86, 18.45], [5.54, 5.196, 23.986], [7.275, 2.371, 19.614], [0.191, 7.472, 19.796], [7.286, 7.596, 21.978], [0.289, 6.343, 23.563], [0.284, 7.595, 21.978], [9.037, 7.637, 23.936], [5.358, 8.88, 20.378], [2.138, 9.852, 18.533], [5.539, 10.446, 23.986], [1.871, 4.862, 18.051], [5.398, 6.282, 19.844], [7.466, 6.021, 18.269], [9.333, 1.101, 19.419], [2.034, 7.636, 23.938], [3.746, 8.564, 18.254], [2.036, 9.007, 22.464], [7.289, 6.342, 23.562], [3.782, 7.595, 21.979], [0.108, 6.189, 18.207], [0.287, 1.093, 23.56], [0.287, 10.12, 22.172], [0.255, 2.401, 19.752], [3.51, 3.547, 18.01], [2.05, 3.358, 20.264], [9.04, 6.233, 20.246], [0.283, 2.344, 21.976], [4.118, 7.061, 15.561], [0.093, 1.529, 15.57], [9.033, 4.954, 18.668], [7.163, 7.24, 19.863], [9.037, 10.446, 23.986], [3.781, 2.344, 21.977], [4.566, 2.164, 16.513], [0.289, 4.872, 22.173], [2.038, 10.445, 23.987], [0.238, 3.668, 18.19], [5.534, 2.388, 23.932], [2.254, 6.204, 19.51], [3.835, 7.388, 19.94], [2.04, 5.194, 23.988], [3.788, 1.094, 23.561], [9.034, 2.388, 23.932], [3.788, 4.871, 22.173], [5.535, 7.637, 23.934], [9.038, 3.758, 22.46], [6.914, 8.659, 18.392], [7.288, 1.094, 23.559], [3.786, 10.12, 22.173], [4.194, 0.172, 16.979], [2.589, 1.996, 15.984], [5.537, 9.008, 22.462], [3.918, 2.555, 19.756], [7.283, 2.347, 21.976], [5.628, 3.415, 20.383], [8.658, 9.894, 18.612], [9.038, 5.196, 23.986], [8.948, 8.706, 20.288], [7.288, 4.873, 22.17], [7.036, 0.389, 19.49], [8.232, 10.167, 16.669], [3.579, 9.184, 15.396], [2.818, 10.252, 13.719], [1.266, 1.244, 18.193], [8.446, 2.567, 15.602], [8.686, 6.914, 15.722], [9.442, 0.755, 12.32], [1.825, 7.682, 14.817], [8.06, 0.212, 14.211], [7.916, 3.294, 17.979], [5.062, 4.683, 13.445], [7.127, 2.898, 10.275], [8.084, 2.748, 12.523], [10.166, 8.813, 15.112], [1.143, 7.18, 11.337], [6.251, 7.144, 16.543], [2.21, 2.95, 13.839]]}, "structure_after_r2SCAN": {"cell_angstrom": [10.5, 10.5, 29.0], "elements": "Si O O Si Si O O O O Si O O O Si O Si O Si O O O O Si O Si Si Si Si O O Si O O O Si Si Si Si O O O O Si O O O Si O O O O O O O O Si O O O O O O O O O Si O Si O Si O Si O O O Hf O O Hf O Hf Hf Hf O O Hf Hf O Hf O O O Hf O Hf O O O O O Hf Hf O O Hf O Hf O O O O O O Hf Hf O O Hf O O O O O Hf O Hf O O O Hf O Hf O O O Hf Hf O O Hf O O O O O Lu O O Sr O Sr O O O Lu Sr O Sr O Sr Sr", "tags": "01111010111010101101110001110011001101001000010100111111110111100010000121221121212121122221121111212221221111211112212212112222221221121211212111111111111111111", "positions_angstrom": [[6.169, 8.598, 8.394], [1.576, 9.697, 11.13], [10.001, 3.286, 9.462], [0.412, 8.558, 11.295], [7.288, 6.59, 11.851], [3.147, 6.063, 6.635], [3.542, 6.501, 10.81], [7.966, 6.501, 5.891], [5.343, 8.094, 9.661], [6.574, 10.117, 15.111], [10.038, 8.879, 12.556], [3.481, 0.656, 8.054], [8.066, 6.932, 13.214], [1.668, 5.991, 7.325], [5.725, 7.006, 11.983], [1.436, 3.488, 6.026], [1.219, 9.711, 16.232], [0.838, 0.824, 16.253], [7.749, 8.847, 8.585], [6.36, 5.305, 14.495], [5.154, 1.328, 10.045], [4.025, 9.043, 11.684], [9.06, 3.06, 6.371], [9.16, 4.525, 7.016], [2.323, 1.757, 8.242], [0.313, 3.684, 10.844], [7.852, 5.917, 14.521], [2.004, 6.187, 10.372], [2.502, 4.258, 5.012], [5.231, 5.897, 5.235], [8.797, 7.861, 9.32], [7.288, 4.942, 11.814], [0.892, 1.212, 8.764], [1.892, 6.64, 8.804], [4.604, 7.702, 11.028], [8.561, 4.156, 12.596], [6.396, 6.218, 6.378], [2.837, 10.113, 12.058], [6.425, 4.864, 7.316], [9.197, 1.808, 7.405], [5.479, 8.93, 14.991], [5.918, 7.503, 7.234], [6.14, 3.351, 6.739], [2.119, 2.193, 6.69], [5.834, 2.175, 7.808], [3.014, 2.688, 9.414], [3.899, 4.96, 5.662], [5.843, 1.078, 15.435], [10.445, 3.09, 5.431], [4.702, 3.563, 5.99], [1.584, 5.123, 16.017], [1.587, 4.647, 10.511], [9.791, 4.648, 11.687], [8.808, 4.602, 14.152], [4.148, 3.176, 14.754], [3.911, 2.255, 10.739], [4.583, 3.447, 11.546], [8.807, 1.058, 9.884], [7.493, 2.953, 5.856], [3.195, 1.164, 11.678], [7.983, 7.14, 10.527], [10.054, 8.659, 9.888], [2.347, 5.055, 13.482], [9.209, 6.753, 8.222], [0.376, 6.528, 6.404], [5.028, 0.92, 8.473], [0.609, 2.403, 11.733], [9.854, 1.72, 8.887], [5.696, 10.062, 7.973], [9.309, 6.097, 6.774], [1.32, 4.409, 7.385], [2.164, 6.039, 14.775], [6.592, 9.77, 21.93], [-0.517, 8.7, 18.179], [1.338, 2.035, 23.696], [4.843, 3.406, 22.22], [8.39, 3.234, 20.049], [2.848, 0.229, 19.253], [3.094, 5.99, 23.323], [1.28, 8.413, 20.064], [1.342, 3.405, 22.222], [4.651, 9.856, 18.465], [8.342, 8.656, 22.223], [4.816, 1.557, 18.215], [4.845, 4.844, 23.746], [6.616, 2.049, 19.391], [-0.49, 7.128, 19.563], [6.591, 7.244, 21.739], [-0.406, 5.991, 23.323], [-0.411, 7.243, 21.738], [8.342, 7.286, 23.696], [4.676, 8.545, 20.132], [1.439, 9.496, 18.32], [4.844, 10.094, 23.746], [1.226, 4.548, 17.852], [4.716, 5.959, 19.63], [6.759, 5.671, 18.062], [8.671, 0.766, 19.206], [1.339, 7.284, 23.698], [3.061, 8.247, 17.977], [1.341, 8.655, 22.224], [6.594, 5.991, 23.322], [3.087, 7.243, 21.74], [-0.548, 5.854, 17.998], [-0.408, 0.742, 23.32], [-0.408, 9.769, 21.932], [-0.431, 2.091, 19.491], [2.878, 3.31, 17.846], [1.354, 3.028, 20.021], [8.36, 5.9, 20.007], [-0.412, 1.993, 21.736], [3.729, 6.533, 14.994], [-0.3, 1.217, 15.208], [8.358, 4.638, 18.421], [6.485, 6.912, 19.634], [8.342, 10.094, 23.746], [3.086, 1.993, 21.737], [4.136, 1.851, 16.278], [-0.406, 4.52, 21.933], [1.343, 10.093, 23.747], [-0.427, 3.34, 17.915], [4.84, 2.036, 23.692], [1.575, 5.885, 19.318], [3.166, 7.066, 19.703], [1.345, 4.843, 23.748], [3.093, 0.742, 23.321], [8.339, 2.036, 23.692], [3.092, 4.519, 21.933], [4.84, 7.286, 23.694], [8.342, 3.407, 22.22], [6.264, 8.344, 18.148], [6.593, 0.742, 23.319], [3.092, 9.769, 21.933], [3.873, -0.198, 16.638], [2.151, 1.669, 15.887], [4.842, 8.657, 22.222], [3.239, 2.25, 19.509], [6.588, 1.995, 21.736], [4.952, 3.078, 20.147], [8.001, 9.576, 18.381], [8.343, 4.844, 23.746], [8.267, 8.371, 20.045], [6.593, 4.522, 21.93], [6.379, 0.067, 19.264], [7.624, 9.952, 16.444], [3.153, 8.833, 15.18], [2.589, 10.133, 13.624], [0.578, 0.904, 17.923], [7.99, 2.231, 15.399], [8.227, 6.743, 15.795], [9.325, 0.613, 12.293], [1.402, 7.447, 14.694], [7.659, -0.135, 13.949], [7.259, 2.951, 17.734], [4.529, 4.743, 13.475], [7.12, 2.836, 10.315], [8.083, 2.65, 12.563], [9.685, 8.591, 14.94], [1.064, 7.082, 11.299], [5.705, 6.845, 16.312], [1.822, 2.692, 13.777]]}, "run_times": ["melt and quench of 2 cells with the learned potential PET-MAD, 64 runs (161 atoms): 2,335 to 5,266 s each on 4 vCPUs (AMD EPYC, Intel Xeon).", "r²SCAN relaxation, 128 runs (161 atoms): 110 to 1,275 s each on 16 vCPUs (AMD EPYC, Intel Xeon).", "HSE06 single point, 4 runs (161 atoms): 382 to 676 s each on 16 vCPUs (AMD EPYC)."]}